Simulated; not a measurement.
{"what": "the F 1s, Hf 4f and O 1s XPS lines at a defect", "defect": "a dangling bond on O, backed by one Hf", "passivant": "F in place of the O", "place": "1.3 Å into the amorphous HfO₂ from interface 1, monolayer WSe₂ under amorphous HfO₂", "stack": "amorphous HfO₂ on monolayer WSe₂", "series": ["XPS lines: one dangling bond's passivants (at H205, a dangling bond on O, backed by one Hf) in a stack of amorphous HfO₂ on monolayer WSe₂, by the passivant", "XPS lines: F in place of the O on the dangling bonds in a stack of amorphous HfO₂ on monolayer WSe₂"], "model": "The clean cell has 210 atoms and is 13.2 × 11.4 Å in the plane. It repeats 6 Å of monolayer WSe₂ and 14 Å of amorphous HfO₂, with no vacuum. The periodic stack alternates unstrained monolayer WSe₂ with amorphous HfO₂, whose outermost O atoms are 12 Å apart, across van der Waals gaps. Two Se atoms have weak bonds, of 3.2 and 3.3 Å, to exposed Hf. The oxide's faces have 2.7 hydroxyl groups per nm². The oxide was melted and quenched alone, between flat walls, on the learned potential NEP89, and then annealed on the learned potential PET-MAD, while a restraint kept the film from polarising along the normal. This one was chosen from 8 that r²SCAN+rVV10 relaxed, by their energies, gaps, built-in fields and odd coordinations. r²SCAN+rVV10 aged it by keeping whichever of 126 local disturbances lowered it, and relaxed its atoms and its period. It is one model of many possible local structures.", "method": "XPS binding energies by ΔSCF in VASP 6.6.1, with plane waves to 420 eV and PAW potentials, in the screened hybrid HSE06, the meta-GGA r²SCAN and the GGA PBEsol, each self-consistent. A binding energy is the total energy with one core electron taken from one atom, less the ground state's, with the atoms held. The valence electrons relax about the hole. The hole is spherical and has no spin, and the other core electrons are frozen, so there are no multiplets, spin–orbit splittings, satellites or widths. The structures were relaxed beforehand in our DFT code's HSE06 with D3(BJ). The runs have the one k-point (¼, ¼, ¼). The electron leaves the cell, and the hole's periodic images are removed by this study's own solution of Komsa and Pasquarello's model, with the layers' calculated optical permittivities. That leaves a lone hole at its nearest interface, with the thick layer on each side going on for ever, and with any layer of under 8.5 Å between them as it is. No layer has free carriers. That model has 0.9 Å of vacuum on each side of the monolayer, which best fitted the calculated potential about holes in such stacks. The defect has the lowest form that a search found near its site, from starts that were built by rule or proposed by learned potentials. It's named as it was built, and its bonds show what it became. Only a few of the added and near atoms have a hole. Most near ones were picked for a bond to an added atom or for the largest change of their potential in our DFT code, so they aren't typical. Each charge has the spin that a search for lower electronic states found in our DFT code, and keeps it with the hole. Of the charges that stayed at the defect, those given are up to three that HSE06 has lowest as the Fermi level crosses the gap of monolayer WSe₂, with the one at its top, and the neutral one of a bare O vacancy. None under −4 was tried, and those over +4 only for some impurities and added protons. The defect's own images are removed by that model too, with static permittivities, and its cell is lined up with the clean stack at the far atoms. The PAW files are F, H, Hf_sv_GW, O, Se_GW and W_sv_GW. VASP's warning from BRMIX comes once, as a charged cell's run starts from neutral atoms' densities, and is harmless there. Where mixing didn't settle, a run went on by direct minimisation, and any error from FEXCP is that first try's.", "known_errors": "Against measurements, this study's HSE06 values (r²SCAN's at metals) were off on average by 0.32 eV (28.4%) in 55 shifts of atoms at interfaces or defects (with the right sign in 50 of the 51 of 0.3 eV or more), 0.33 eV (12.1%) in 16 shifts between layers (with the right sign in 16 of the 16 of 0.3 eV or more) and 0.42 eV (42% of a typical shift of 1 eV) in 38 lines counted from another element's or from a metal's Fermi level. Our marks are 25% with nine right signs in ten for each of the first two groups, and 0.5 eV for the third. By those, the first misses. Without GeO₂'s values, whose miss led us to change Ge's PAW file, the first group was 0.29 eV (26.6%) off, and the first misses. 49 more measured values have no calculated one. A measured peak's assignment to a bonding is itself often inferred, and some were measured on another shell, as Ga's and Ge's 3d. Of the shifts in the first two groups, O's 12 were 0.50 eV (32.1%) off. As a test of the frozen core, HSE06's shifts between gas molecules were set against all-electron ΔSCF in PySCF: F 1s was, on average over 9 shifts, 0.05 eV (3%) off, mostly too large; Hf 4f was, on average over 3 shifts, 0.29 eV (21%) too large; O 1s was, on average over 15 shifts, 0.02 eV (1%) off. In r²SCAN, a cell of twice the area moved six shifts in three clean stacks by up to 0.04 eV (4% of a shift of 1 eV), and a 4 × 4 mesh of k-points by up to 0.01. A shift between two layers includes this model's interface dipole. Its error can only be judged from the band offsets, which have the functional's own error too. Over this study's defects the size checks average 0.02, 0.03 and 0.07 eV at charges 0, ±1 and ±2 (about 9, 3 and 6% of the initial-state changes), though far-reaching forms have none. At ±3 and ±4, where few have one, the correction for the defect's images averages 0.4 eV (25%). No higher charge has one, so those are the least sure. ", "conventions": "A shift is positive where the binding energy is higher, and counts from a layer's mean line in the clean stack: Hf 4f and O 1s from that of the amorphous HfO₂. A mean line is that of the layer's regular inner atoms, with their mean initial state and the mean screening of up to three of them. A shift's initial-state part is that of the core's Kohn–Sham level in the ground state, and its final-state part is the rest, which comes from how the hole is screened. Each binding energy is calculated as a difference from the same line in a gas, and put on an absolute scale by the measured F 1s at 694.23 eV in HF (as given in Huang, J. Chem. Theory Comput., 20, 7990, 2024) and O 1s at 539.9 eV in H₂O (as given in Huang, J. Chem. Theory Comput., 20, 7990, 2024). A shift uses no measured value. The valence edge of monolayer WSe₂ is the lone sheet's, at the layer's middle in the clean stack, in each functional's own bands, and a crystal's includes spin–orbit coupling. Its distance from this cell's last filled level is our DFT code's, with r²SCAN's for PBEsol. A measurement from the Fermi level is higher by that level's height over the edge. An IAO charge is an atom's charge in our DFT code's intrinsic atomic orbitals, in HSE06, without the hole. Atoms keep their numbers in the clean stack. A depth counts from the plane that divides two layers, which an interface's own atoms can lie on either side of. Interface 1 is monolayer WSe₂ under amorphous HfO₂. Interface 2 is monolayer WSe₂ over amorphous HfO₂. Added atoms follow the last. A change is an atom's binding energy with the defect, less its own in the clean stack. Places in Å count from the defect's centre, with z across the layers.", "mean_lines_of_the_clean_stack": [{"line": "Hf 4f", "layer": "amorphous HfO₂", "inner_atoms": 29, "of_which_a_hole_counts_in_the_mean": 3, "shift_eV": "the zero", "Hf 4f binding energy from the valence edge of monolayer WSe₂, less that of gaseous HfF₄ from the vacuum, eV": {"HSE06": -9.31, "r²SCAN": -9.08, "PBEsol": -8.93}, "standard_deviation_of_their_initial_state_shifts_in_PBEsol_eV": 0.28, "slope_of_the_layer's_initial_state_shifts_along_z_in_PBEsol_eV_per_nm": -0.06, "part of the line that is screening by the other layers, in the continuum model, eV": 0.0}, {"line": "O 1s", "layer": "amorphous HfO₂", "inner_atoms": 68, "of_which_a_hole_counts_in_the_mean": 3, "shift_eV": "the zero", "O 1s binding energy from the valence edge of monolayer WSe₂, eV": {"HSE06": 529.74, "r²SCAN": 529.91, "PBEsol": 530.18}, "standard_deviation_of_their_initial_state_shifts_in_PBEsol_eV": 0.26, "slope_of_the_layer's_initial_state_shifts_along_z_in_PBEsol_eV_per_nm": -0.06, "part of the line that is screening by the other layers, in the continuum model, eV": 0.0}], "the_same_atoms_in_the_clean_stack": [{"atom": "Hf51", "place": "2.6 Å into the amorphous HfO₂ from interface 1", "bonds_angstrom": {"O195": 1.921, "O106": 2.089, "O174": 2.178, "O189": 2.19, "O140": 2.286, "O122": 2.363, "O126": 2.383, "O139": 2.75}, "iao_charge": 1.57, "Hf 4f shift, eV": {"HSE06": -0.2, "r²SCAN": -0.19, "PBEsol": -0.19}, "parts_of_PBEsol's_shift_eV": {"initial_state": -0.2, "final_state": 0.01}}, {"atom": "O158", "place": "1.3 Å into the amorphous HfO₂ from interface 1", "bonds_angstrom": {"Hf57": 1.965, "Hf55": 2.0}, "bond_angles_degrees": [108], "iao_charge": -0.78, "O 1s shift, eV": {"HSE06": -0.73, "r²SCAN": -0.68, "PBEsol": -0.63}, "parts_of_PBEsol's_shift_eV": {"initial_state": -0.55, "final_state": -0.08}}], "with_the_defect": [{"charge": "0", "net_spin_moment_mu_B": 0, "Fermi levels at which our DFT code's HSE06 has it lowest of the charges that stayed at the defect, in eV over the valence edge of monolayer WSe₂ where that layer comes nearest, in a gap of 1.75 eV": [0.0, 1.75], "place": "1.3 Å into the amorphous HfO₂ from interface 1", "new_bonds_angstrom": {"Hf51–F211": 1.91, "Hf64–O194": 2.6}, "broken_bonds_angstrom": {"Hf80–O194": 3.16}, "atoms_with_a_hole": [{"atom": "F211", "which": "added", "place": "1.3 Å into the amorphous HfO₂ from interface 1", "bonds_angstrom": {"Hf51": 1.914}, "iao_charge": -0.49, "F 1s binding energy from the valence edge of monolayer WSe₂, eV": {"HSE06": 683.19, "r²SCAN": 683.46, "PBEsol": 683.62}}, {"atom": "Hf51", "which": "bonded to the added F", "place": "2.7 Å into the amorphous HfO₂ from interface 1", "bonds_angstrom": {"F211": 1.914, "O106": 2.064, "O189": 2.17, "O174": 2.197, "O140": 2.256, "O122": 2.309, "O126": 2.422, "O139": 2.662}, "iao_charge": 1.64, "Hf 4f shift, eV": {"HSE06": 0.15, "r²SCAN": 0.14, "PBEsol": 0.12}, "parts_of_PBEsol's_shift_eV": {"initial_state": 0.06, "final_state": 0.06}, "change_eV": {"HSE06": 0.35, "r²SCAN": 0.33, "PBEsol": 0.31}, "parts_of_PBEsol's_change_eV": {"initial_state": 0.27, "final_state": 0.04}}, {"atom": "O158", "which": "3.0 Å from the defect's centre", "place": "1.2 Å into the amorphous HfO₂ from interface 1", "bonds_angstrom": {"Hf57": 1.936, "Hf55": 1.977}, "bond_angles_degrees": [109], "iao_charge": -0.74, "O 1s shift, eV": {"HSE06": -0.91, "r²SCAN": -0.86, "PBEsol": -0.81}, "parts_of_PBEsol's_shift_eV": {"initial_state": -0.73, "final_state": -0.08}, "change_eV": {"HSE06": -0.18, "r²SCAN": -0.18, "PBEsol": -0.18}, "parts_of_PBEsol's_change_eV": {"initial_state": -0.17, "final_state": -0.01}}], "near_atoms_angstrom": {"F211": [0.0, 0.0, 0.0], "Hf51": [0.49, -1.19, 1.42], "O174": [-1.46, -2.16, 1.15], "O126": [1.92, 0.65, 2.07], "O122": [2.59, -1.37, 0.47], "O158": [0.87, 2.9, -0.01], "Se15": [0.25, -1.52, -2.81], "O189": [-0.33, -0.24, 3.18], "O106": [0.88, -3.14, 0.87], "Se30": [-1.4, 1.35, -2.81], "O110": [-1.66, 1.95, 2.56], "Se2": [1.89, 1.34, -2.78], "Hf57": [2.23, 2.57, 1.32], "O107": [-2.37, 3.13, 0.09], "Hf55": [-0.66, 3.81, 0.86], "O140": [2.11, -1.73, 2.9], "O197": [-3.51, 0.38, 1.97]}, "PBEsol's initial-state changes of the near atoms' lines, with no hole, eV": {"Hf51 4f": 0.27, "O174 1s": 0.07, "O126 1s": -0.02, "O122 1s": 0.01, "O158 1s": -0.17, "Se15 3d": 0.01, "O189 1s": 0.05, "O106 1s": -0.01, "Se30 3d": -0.02, "O110 1s": 0.02, "Se2 3d": -0.02, "Hf57 4f": 0.0, "O107 1s": -0.04, "Hf55 4f": -0.04, "O140 1s": 0.04, "O197 1s": -0.01}}], "agreement_of_the_functionals_on_the_changes": {"margin": 0.1, "all methods": {"on_each_atom's_sign": {"agree": 2, "disagree": 0}, "on_each_pair's_order": {"agree": 1, "disagree": 0}}, "r²SCAN against HSE06": {"on_each_atom's_sign": {"agree": 2, "disagree": 0}, "on_each_pair's_order": {"agree": 1, "disagree": 0}, "mean_difference": -0.01, "mean_absolute_difference_as_percent_of_the_mean_size": 3.8, "mean_absolute_difference_in_changes_between_atoms_as_percent_of_their_mean_size": 3.8}, "PBEsol against HSE06": {"on_each_atom's_sign": {"agree": 2, "disagree": 0}, "on_each_pair's_order": {"agree": 1, "disagree": 0}, "mean_difference": -0.02, "mean_absolute_difference_as_percent_of_the_mean_size": 7.5, "mean_absolute_difference_in_changes_between_atoms_as_percent_of_their_mean_size": 7.5}}, "median minutes for one hole on 32 CPUs, with each functional starting from the last one's orbitals": {"PBEsol": 6.7, "r²SCAN": 5.9, "HSE06": 37.5}, "run_times": ["single points of the ground state in VASP, in PBEsol, then r²SCAN, then HSE06, 2 runs (209 to 210 atoms): 2,290 to 3,666 s each on 32 vCPUs (AMD EPYC).", "single points with a core hole in VASP, in PBEsol, then r²SCAN, then HSE06, 11 runs (209 to 210 atoms): 1,863 to 4,719 s each on 32 vCPUs (AMD EPYC, Intel Xeon)."]}